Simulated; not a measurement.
{"film": "amorphous In–Ga–Zn oxide (In:Ga:Zn = 2:1:2)", "defect": "one Cl in place of an O", "series": "Cl atoms in place of O in amorphous In–Ga–Zn oxide (In:Ga:Zn = 2:1:2), from site to site", "method": "Plane-wave PAW DFT in our DFT code, at the one k-point (¼, ¼, ¼) and at the film's own fixed lattice. r²SCAN found the structures, with the middle of a smooth cutoff at 330 eV in the searches and then at 540 eV. HSE06, DD-PBE0 and HISS are single points at those structures, at 510 eV. DD-PBE0 has 1/ε∞ = 0.265 of exact exchange, by the film's calculated ε∞, and HISS is a double range-separated hybrid. An even number of electrons was relaxed without spin, and then tested for a lower magnetic state in r²SCAN, but not in the hybrids. \"HSE06, relaxed\" is no single point, but has each structure converged again in HSE06. At each charge DFT relaxed starting structures about the site. Where a first round of those gave a form of the wanted sort, with an even number of electrons, a learned potential proposed more. The lowest form of that sort was taken, which needn't be the lowest in the cell. Where hops were searched, it then settled, step by step, into any lower minimum that it reaches with its charge kept, either over less than 0.2 eV or, if that minimum is no hop away, by a way no higher than its lowest hop. The film wasn't annealed about it. At +1 it's the ion Cl⁻ at the chosen O's site, or within 2.5 Å of it. At −1, r²SCAN searched for a form that traps two further electrons on metals, of which one lies within 4.2 Å of that site or of the ion. Where there is none, or the level (+1/−1) lies over the conduction edge, it's a shallow donor as far as this search shows, and any such trap is at most metastable. Its starts had the ion at or beside its site, so that form and level are for an ion that has had no time to diffuse away. Parting into a neutral vacancy and a distant ion is often lower, and is estimated apart, where both were calculated. That adds the vacancy's formation energy to that of the added ion that is its cell's lowest in r²SCAN, with no interaction or barrier. Charge 0 wasn't searched, since all three traps of one electron that we tested gave it to the band in a larger cell. A formation energy has the Fermi level at the same method's conduction edge, counts Cl from ½Cl₂ and O from ½O₂ at rest, and has Kumagai and Oba's correction for a charge's images. A level (q/q′) is the Fermi level at which those charges' lowest forms tie. Unless they say otherwise, levels are counted from the same method's conduction edge in the perfect cell, with its atoms at rest, so a positive one is in the band. The valence edge is that cell's highest filled level, and a level under it means that the holes would rather be in the band. Two charges' forms may lie at different places, and what is calculated from both then includes the energy of that move. The edges are from a 2×2×2 mesh through Γ. Electrons that spread over more than a quarter of the atoms are the band's, and give no value. Atoms' charges and spins, lengths and harmonic wavenumbers are r²SCAN's, the last with all but the defect's own atoms held. A free energy adds the ideal gases, those atoms' modes and an O₂'s spin states, less the chosen O's three modes for each O of the film that those atoms include or replace, and no other change in the film's vibrations or edges. To see whether the glass itself had relaxed, each of r²SCAN's forms was undone and relaxed, which can miss a gain. A form one hop away wasn't, and may include one. It's the end of a hop that was recorded, and others may end lower. In, Ga and Zn count as bonded to O, F or N within 2.65, 2.35 and 2.5 Å, and to Cl within 0.35 more. Two anions are bonded within 2.1 Å, or 2.3 with Cl. A metal's count of O leaves out an added O₂. Its bond to O is broken or made if it passes that length by 0.15 Å on both sides. Coordinates are in Å from the middle of the defect's anions, or from the O that has most of a lone hole, as are a form's distances to the chosen site and to other forms. The film's change leaves out any atom that is added or taken out, with its bonds.", "film's_making": "The film is modelled by 7 cubic, periodic and stoichiometric cells of 161 atoms, with no surface and no hydrogen of their own. A learned potential cooled each from a melt, at 10 K/ps from 1,900 to 700 K, at no pressure. 1 more of this film's cells was dropped for beginning to crystallise. r²SCAN relaxed the cells to zero pressure, though a cube keeps a shear stress of about 1 GPa, and aged them: it put a vacancy (neutral, and +2) or a proton at each O, or a hydride beside each metal atom, relaxed, undid that and relaxed again, and kept any form that was over 0.04 eV lower with no O–O or metal–metal bond. A wider search can still find lower ones. A sputtered or ALD film isn't made so, and its structure may differ.", "known_errors": "At 30 sites of ten such defects in three compositions, r²SCAN's search was repeated with up to twice the starts and other random shakes. Of their 55 forms, 51 kept their energy within 0.05 eV. The other four differed by 0.3 to 0.5 eV (20 to 35% of r²SCAN's mean gap), two each way, so a search can miss a lower form. The two that fell were among the five traps beside F or Cl, so the level (+1/−1) may well be too high, there by 0.15 eV. In cells four times as large, relaxed again in r²SCAN at the lower cutoff and with no new search, 55 formation energies moved by 0.13 eV, and 39 levels by 0.12 (root mean squares; both about 9% of that gap). Those of charged added O, of two holes and of two trapped electrons moved by up to 0.5. At the same structures, 16 r²SCAN levels differed in VASP by 0.04 eV, and 47 formation energies by 0.08 (root mean squares; 3 and 6% of that gap). At 15 sites this defect's formation energy at +1 was higher there, by 0.13 eV (9%) on average, for a reason that we haven't traced. From each method's conduction edge, 27 two-electron levels of added O, and of N, F or Cl in an O's place, lay on average 0.60 eV higher in r²SCAN than in the RPA with G₀W₀'s edge, and 0.42 higher in HSE06 (20 and 14% of G₀W₀'s gap). DD-PBE0's and HISS's differed from the RPA's by 2 and 4% of it (root mean squares).", "lab_check": "No energy or level of this defect in an amorphous film was compared with a measurement, so those and their trends with composition are unchecked. In crystals, the enthalpies of making ZnCl₂, GaCl₃ and InCl₃ from their metals' oxides and Cl₂, with O₂ given off, were compared with measured ones, at 298 K and with r²SCAN's harmonic modes. HSE06's were 0.06 eV off for each Cl (a root mean square; 25% of these small enthalpies), within our bar of 0.2 eV, r²SCAN's 28%, DD-PBE0's 24% and HISS's 9%. HSE06's changes between metals were off by 12% of the measured changes, within our bar of 50%. None has dispersion, which would lower these open crystals, so errors may cancel there. HSE06's gap of amorphous InGaZnO₄ is 21% under measured ones, and DD-PBE0's and HISS's are 8 to 9% over.", "cell": {"atoms": "In28 Ga14 Zn28 O91", "side_Å": 12.71, "film's_density_g/cm³": 6.03}, "site": "cell 2, site 93 (In2GaZn), an O that was chosen at random, apart from its cell's others", "that_O_in_the_perfect_film": {"its_metals_(and_how_many_O_each_has)": "Zn at 1.88 Å (4 O), Ga at 2.07 Å (5 O), In at 2.16 Å (6 O), In at 2.34 Å (6 O)", "Bader_charge_e": -1.3, "electron's_potential_energy_over_the_mean_at_O_eV": -0.06, "atoms_within_3.5_Å_of_it_xyz": "O 0.00 0.00 0.00; Zn 1.87 0.26 0.04; Ga -0.45 -1.73 -1.05; In -1.25 -0.62 1.65; In -1.03 2.07 -0.38; O -2.07 -1.63 -0.17; O 0.72 -1.30 -2.40; O -2.58 0.97 1.00; O 0.59 2.24 -1.95; O -0.28 0.84 2.93; O 0.27 -3.10 0.01; O -2.30 1.12 -1.85; Zn 0.94 0.50 -2.98; O 0.47 3.05 0.85; O 2.64 -0.12 1.84; O 2.99 -0.01 -1.58"}, "cell's_gap_eV": {"r²SCAN": 1.16, "HSE06": 2.25, "DD-PBE0": 3.09, "HISS": 3.15, "HSE06, relaxed": 2.33}, "calculated_static_permittivity_in_the_correction": 13.2, "charges": [{"charge": "+1", "starting_structures": "24", "it_is": "a chloride ion", "its_anions": [{"atom": "Cl", "its_metals_(and_how_many_O_each_has)": "Zn at 2.27 Å (3 O), In at 2.62 Å (5 O), In at 2.69 Å (5 O)", "Bader_charge_e": -0.66}], "from_the_chosen_site_Å": 0.35, "film's_change": {"furthest_move": "O by 1.97 Å", "move_over_0.5_Å": "2 O, 2 Ga, 1 In and 2 Zn", "bonds_broken": "2 In–O, 2 Ga–O and 3 Zn–O", "bonds_made": "3 In–O, 1 Ga–O and 1 Zn–O"}, "atoms_within_3.5_Å_xyz": "Cl 0.00 0.00 0.00; Zn 2.09 -0.89 0.04; In -1.50 -0.65 2.04; In -1.31 2.35 -0.05; O -2.27 -1.66 0.31; Zn 1.16 0.88 -2.56; O 0.43 2.53 -1.55; O 2.77 0.25 -1.54; O -2.52 1.27 -1.46; O -2.71 1.00 1.34; O 2.73 -0.18 1.74; O 0.13 3.02 1.38; O 1.99 -2.38 -1.21; O -0.44 0.68 3.32", "its_own_atoms'_wavenumbers_cm⁻¹": [295, 202, 107], "formation_energy_eV": {"r²SCAN": 1.67, "HSE06": 1.86, "DD-PBE0": 2.18, "HISS": 2.09, "HSE06, relaxed": 1.9}, "of_which_the_images'_correction_in_r²SCAN_eV": 0.12, "to_add_for_a_free_energy_eV": {"against": "1 bar of Cl₂ and 0.2 bar of O₂"}}, {"charge": "−1", "starting_structures": "53, of which 40 shared their charge with a band, or had no bond to hold it", "it_is": "a chloride ion, with two electrons trapped near it", "its_anions": [{"atom": "Cl", "its_metals_(and_how_many_O_each_has)": "Zn at 2.28 Å (4 O), In at 2.56 Å (4 O), In at 2.63 Å (5 O)", "Bader_charge_e": -0.66}], "trapped_electrons": {"of_the_highest_filled_level": "In with 5 O has 19% (and gains 0.64 e), In with 4 O has 11% (and gains 0.34 e)", "closest_of_those_metals": "In–In at 3.10 Å, against 3.66 in the perfect film"}, "from_the_chosen_site_Å": 0.76, "film's_change": {"furthest_move": "O by 1.70 Å", "move_over_0.5_Å": "2 O, 1 Zn and 2 In", "bonds_broken": "2 In–O, 1 Ga–O and 3 Zn–O", "bonds_made": "1 Ga–O and 3 Zn–O"}, "atoms_within_3.5_Å_xyz": "Cl 0.00 0.00 0.00; Zn 1.56 -1.51 -0.69; In -1.82 -1.14 1.40; In -1.69 1.90 -0.66; O -0.34 2.70 0.79; O 0.01 1.89 -2.20; O 2.77 -0.59 0.75; O -0.93 0.21 2.83; O 0.29 -1.84 -2.39; O -2.47 -1.86 -0.54; Zn 0.49 0.04 -3.15; O -3.09 0.53 0.77; Ga -1.19 -2.60 -1.53; Zn -0.04 2.02 2.60; O 2.53 -0.46 -2.07; O 2.85 1.83 -0.48; Ga 1.62 2.55 -1.62", "its_own_atoms'_wavenumbers_cm⁻¹": [298, 236, 152], "trapped_electrons'_Kohn–Sham_level_from_the_conduction_edge_eV": {"r²SCAN": -0.23, "HSE06": -0.8, "DD-PBE0": -1.55, "HISS": -1.28}, "formation_energy_eV": {"r²SCAN": 3.46, "HSE06": 3.13, "DD-PBE0": 2.75, "HISS": 2.81}, "of_which_the_images'_correction_in_r²SCAN_eV": 0.05, "to_add_for_a_free_energy_eV": {"against": "1 bar of Cl₂ and 0.2 bar of O₂", "100 °C": -0.03}}], "between_the_charges'_forms_in_r²SCAN_Å": {"+1 and −1": 0.9}, "levels_from_the_conduction_edge_eV": {"(+1/−1)": {"r²SCAN": 0.89, "HSE06": 0.64, "DD-PBE0": 0.29, "HISS": 0.36}}, "stablest_of_these_charges_at_the_conduction_edge,_before_any_hop": {"r²SCAN": "+1", "HSE06": "+1", "DD-PBE0": "+1", "HISS": "+1"}, "those_methods_agree_on_it": true, "formation_energy_of_this_site's_bare_vacancy,_before_any_settling_elsewhere,_by_charge_eV": {"+2": {"r²SCAN": 3.07, "HSE06": 2.98, "DD-PBE0": 3.71, "HISS": 3.75, "HSE06, relaxed": 3.05}, "0": {"r²SCAN": 3.94, "HSE06": 3.66, "DD-PBE0": 3.7, "HISS": 4.07, "HSE06, relaxed": 3.65}}, "energy_of_filling_it_from_½Cl₂,_with_electrons_at_the_conduction_edge_eV": {"from charge 0 to +1": {"r²SCAN": -2.26, "HSE06": -1.8, "DD-PBE0": -1.53, "HISS": -1.99, "HSE06, relaxed": -1.75}, "from charge +2 to +1": {"r²SCAN": -1.39, "HSE06": -1.13, "DD-PBE0": -1.53, "HISS": -1.66, "HSE06, relaxed": -1.15}}, "if_it_parts_into_that_vacancy_and_a_distant_ion": {"added_ions_compared_in_this_cell": 1, "formation_energy_of_the_lowest_at_−1_eV": {"r²SCAN": -0.29, "HSE06": -0.22, "DD-PBE0": -0.64, "HISS": -0.95, "HSE06, relaxed": -0.27}, "its_sum_with_the_neutral_vacancy's_eV": {"r²SCAN": 3.65, "HSE06": 3.44, "DD-PBE0": 3.07, "HISS": 3.12, "HSE06, relaxed": 3.37}, "that_sum_over_the_searched_form_at_−1_eV": {"r²SCAN": 0.19, "HSE06": 0.31, "DD-PBE0": 0.31, "HISS": 0.31}, "level_(+1/−1)_with_that_sum,_from_the_conduction_edge_eV": {"r²SCAN": 0.99, "HSE06": 0.79, "DD-PBE0": 0.44, "HISS": 0.52, "HSE06, relaxed": 0.74}}, "notes": ["At charge +1, this is the form into which it settled while its hops were searched, 0.10 eV under the first search's lowest in r²SCAN. ", "At charge +1, the film doesn't go back once the defect is undone, but in r²SCAN stays 0.27 eV over where it began.", "At charge −1, in r²SCAN, the highest filled level lies over the conduction edge or within 0.3 eV of it, so in a larger cell the band may take its electrons.", "At charge −1, relaxing in HSE06 led to another structure, with a move of 0.6 Å, so that has no value.", "In r²SCAN, HSE06, DD-PBE0 and HISS it's a shallow donor here, unless the ion can leave its site behind, and this form at −1 is at most metastable."], "note_on_the_runs": "A run of rough relaxations has up to four, with the time of all and the steps of the longest.", "run_times": ["rough r²SCAN relaxations of a search, in our DFT code, 38 runs (161 atoms): 91 to 1,699 s each on 4 vCPUs (AMD EPYC, AMD EPYC 9755, Intel Xeon).", "relaxations with a learned potential, and not DFT (161 atoms): 5 s on one shared H100.", "r²SCAN relaxation and single point, in our DFT code, 4 runs (161 atoms): 236 to 342 s each on 8 vCPUs (AMD EPYC, AMD EPYC 9755).", "single points in HSE06, DD-PBE0, HISS, with the search for lower states, in our DFT code, 3 runs (161 atoms): 48 to 50 s each on one H100.", "HSE06 relaxation and single point, in our DFT code, 3 runs (161 atoms): 24 to 48 s each on one H100.", "r²SCAN force constants by finite differences, in our DFT code, 4 runs (161 atoms): 159 to 415 s each on 8 vCPUs (AMD EPYC, AMD EPYC 9755).", "the molecule Cl₂ in each method, with its modes, in our DFT code (2 atoms): 120 s on 8 vCPUs (AMD EPYC).", "the molecule O₂ in each method, in our DFT code (2 atoms): 48 s on one H200.", "rough r²SCAN relaxations of a search, in our DFT code (161 atoms): 52 s on 8 vCPUs (AMD EPYC).", "r²SCAN relaxation and single point, in our DFT code (161 atoms): 11 s on one H200.", "single points in HSE06, DD-PBE0, HISS, with the search for lower states, in our DFT code (161 atoms): 35 s on one H200.", "HSE06 relaxation and single point, in our DFT code (161 atoms): 22 s on one H200.", "single points in r²SCAN, HSE06, DD-PBE0, HISS, with the search for lower states, in our DFT code (161 atoms): 107 s on one H200.", "single points in HSE06, with the search for lower states, in our DFT code (161 atoms): 33 s on one H200."]}